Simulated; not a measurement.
{"material": "amorphous Si₇₇B₂₃ oxynitride with 50% N", "nominal_atomic_percent": {"B": 9.17, "N": 30.06, "O": 30.06, "Si": 30.7}, "how_its_cells_were_made": "The learned potential PET-MAD-S 1.6 cooled 6 melts of about 101 atoms (starting temperature 4000 to 4400 K) at 110 to 120 K/ps, with its pressure corrected to DFT's, to 45% of their starting temperature, and then to 300 K in a few ps. VASP, in r²SCAN+rVV10 without spin, then relaxed each glass's atoms and volume at 0 K. Springs kept the hot anions from pairing. So fast a quench leaves more disorder than a real glass has, and the composition may really crystallise or unmix.", "caution": "Some of these results are doubtful; see the notes after them.", "cell": "Number 6 of 6. One cell's values scatter about the glass's.", "atoms_in_the_cell": {"B": 10, "N": 30, "O": 30, "Si": 30}, "structure": {"method": "A learned potential's quench, last relaxed in r²SCAN+rVV10 by our DFT code.", "cubic_cell_side_angstrom": 10.435, "positions_angstrom": {"B": [[6.63, 9.4, 5.63], [8.98, 1.35, 5.64], [1.94, 3.98, 0.58], [8.37, 5.85, 4.76], [9.38, 3.12, 8.96], [0.18, 8.45, 8.23], [6.35, 4.07, 1.11], [8.34, 8.84, 9.05], [0.52, 3.95, 2.51], [7.32, 10.18, 2.55]], "N": [[4.98, 1.64, 6.08], [2.95, 3.64, 6.14], [7.58, 5.27, 3.72], [4.46, 9.51, 0.67], [7.26, 8.5, 9.97], [3.23, 7.86, 6.28], [9.51, 4.47, 9.25], [1.59, 6.42, 8.13], [7.86, 8.62, 5.48], [10.43, 8.13, 6.82], [2.05, 9.08, 2.21], [8.32, 9.78, 7.95], [1.29, 5.81, 5.37], [7.58, 4.81, 0.95], [7.59, 8.73, 2.68], [8.8, 1.96, 8.92], [5.5, 4.27, 2.34], [1.49, 9.06, 8.52], [6.33, 3.39, 10.25], [5.58, 9.33, 6.66], [5.81, 7.58, 1.28], [1.77, 7.71, 0.21], [5.77, 4.32, 5.7], [6.12, 1.06, 8.53], [7.76, 1.61, 6.36], [2.13, 0.27, 10.38], [1.23, 3.58, 3.74], [0.75, 0.94, 3.07], [9.37, 6.81, 4.22], [4.23, 7.81, 8.9]], "O": [[1.57, 8.07, 4.54], [5.75, 6.72, 6.87], [2.84, 10.25, 4.58], [3.51, 4.95, 3.86], [7.04, 5.02, 8.31], [8.39, 0.62, 2.46], [4.67, 3.32, 8.12], [6.02, 10.42, 2.31], [1.24, 1.78, 5.68], [3.13, 4.06, 1.23], [4.22, 1.82, 10.3], [0.83, 3.55, 1.24], [9.61, 8.23, 9.17], [1.14, 6.47, 2.6], [1.74, 1.65, 8.13], [3.66, 0.07, 8.03], [3.38, 0.97, 2.26], [9.68, 0.2, 5.86], [9.4, 2.24, 4.68], [3.57, 6.48, 1.84], [8.11, 5.7, 6.08], [8.78, 6.89, 1.47], [0.68, 3.85, 7.41], [6.61, 2.53, 3.97], [10.21, 9.8, 1.0], [6.53, 10.43, 4.72], [4.39, 8.48, 3.62], [9.91, 9.22, 3.6], [1.84, 4.39, 9.73], [9.77, 4.59, 2.63]], "Si": [[7.7, 4.43, 9.7], [6.66, 5.4, 6.77], [3.94, 4.94, 2.29], [3.64, 0.58, 0.69], [2.43, 7.65, 9.09], [6.46, 1.54, 5.23], [9.9, 10.4, 2.49], [3.14, 8.65, 4.74], [2.25, 4.5, 4.8], [8.48, 5.44, 2.21], [0.75, 4.93, 8.64], [4.59, 3.28, 6.48], [6.29, 4.14, 3.95], [5.17, 8.95, 2.19], [0.63, 6.77, 4.1], [7.76, 1.0, 8.0], [8.61, 8.32, 3.96], [5.35, 2.4, 9.32], [2.24, 7.39, 1.8], [4.71, 7.9, 7.21], [9.12, 9.23, 6.51], [2.18, 0.2, 8.69], [5.04, 0.42, 7.3], [7.49, 7.85, 1.17], [1.71, 2.7, 6.91], [1.32, 9.36, 0.63], [5.37, 8.36, 10.2], [2.26, 0.11, 3.08], [1.54, 7.14, 6.49], [0.54, 2.13, 4.28]]}}, "density": {"method": "The volume that VASP's r²SCAN+rVV10 gave after the learned potential's quench.", "known_error": "It was 4% from the measured density (root mean square) in 45 oxide glasses and dense films.", "g_per_cm3": 2.7}, "thermal_conductivity": {"method": "Calculated by the harmonic theory of Allen and Feldman, in r²SCAN+rVV10 without spin, by our plane-wave PAW DFT code. That relaxed the cell's atoms again at its volume, to 0.003 eV/Å, and found its force constants by perturbation theory, at 500 eV and Γ. They were interpolated to 4×4×4 wavevectors, with the long-ranged forces of the Born charges. A mode's diffusivity sums its couplings to the others by the heat flux, and we gave that sum's delta function a Gaussian's standard deviation of 1.9 meV, which is four spacings of the lower half of the modes. The modes have Bose–Einstein statistics, and the structure is frozen at every temperature. Anharmonicity, the long free paths of sound waves, any electrons' heat and a film's interfaces are left out.", "known_error": "It usually reads low, and it failed its check on films. For about 55 bulk oxide glasses at room temperature, it gave a median 0.8 of the measured value, and 0.65 to 1.1 for eight in ten. About a quarter of those were measured as diffusivities, which we multiplied by our own heat capacities. For 19 oxide and nitride films the median was 0.8 too, but that range was 0.5 to 1.6, and it predicted the changes between one laboratory's films no better than assuming none. In–Zn and In–Ga–Zn oxides read 0.45 to 0.75, and no oxide of Hf or Zr could be checked. Other temperatures are nearly unchecked, and the cold values can be much lower still, as Si₃N₄'s was at 100 K.", "at_300_k_w_per_m_k": 1.09, "along_x_y_and_z_at_300_k_w_per_m_k": [1.12, 0.864, 1.27], "by_temperature_w_per_m_k": {"100 K": 0.428, "150 K": 0.663, "200 K": 0.843, "250 K": 0.981, "300 K": 1.09, "400 K": 1.23, "500 K": 1.32, "600 K": 1.38}}, "dielectric_response": {"method": "Perturbation theory in r²SCAN+rVV10 by our DFT code, on a shifted 2×2×2 mesh, with the ions' part from the harmonic modes at Γ. One soft mode can dominate that part in a cell.", "known_error": "These weren't themselves checked against measurements. In 356 oxide cells both constants were a median 2% above those of a method in VASP, whose static constant erred by about 25% against measured oxides. That one was 1.6 to 1.8 times too high for five of nine films with much La or Zr, and only 0.4 to 0.6 of the four highest measured constants, those of Nb₂O₅, SrTa₂O₆, LaLuO₃ and a bismuth borate.", "electronic_dielectric_constant": 3.17, "static_dielectric_constant": 6.6, "mean_born_charges_e": {"B": 2.11, "N": -2.17, "O": -1.83, "Si": 3.3}}, "notes_on_the_results": {"caution": ["In this cell, as last relaxed in r²SCAN+rVV10 by our DFT code, boron has only two neighbours within 2 Å at 1 of 10 sites. The learned potential's fast quench often leaves such atoms, which a real glass needn't have. In r²SCAN+rVV10, cells with them typically have a harmonic mode at 1,800 to 2,100 cm⁻¹, which cells without them lack."]}, "run_times": ["r²SCAN+rVV10 relaxation, perturbation theory with a field and Allen–Feldman sums in our DFT code (100 atoms): 363 s on 16 vCPUs (AMD EPYC)."]}